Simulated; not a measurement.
{"formula": "Sn3Sb8", "space_group": "R-3m", "property": "plasma frequency and Fermi velocity", "method": {"name": "r²SCAN+rVV10", "program": "The DFT code and BoltzTraP2 26.3.1", "known_error": "In our tests on 28 metals, its plasma frequencies missed the measured ones by 13% in the median and were mostly too high, most of all in the magnets Fe and FeSn, at 1.7 and 2.6 times the measured."}, "notes": ["BoltzTraP2 interpolated the bands from 14768 irreducible k-points. The sums over the Fermi surface are at 300 K, without spin–orbit coupling. The plasma frequency is Drude's, unscreened. All electrons are taken to have one mean free path λ, which isn't calculated. Correlations that make electrons heavier are left out."], "structure": {"cell": {"a": 4.37, "c": 59.207}, "sites": [["Sn", "3a", 0, 0, 0], ["Sn", "6c", 0, 0, 0.2763], ["Sb", "6c", 0, 0, 0.0919], ["Sb", "6c", 0, 0, 0.1795], ["Sb", "6c", 0, 0, 0.364], ["Sb", "6c", 0, 0, 0.451]], "relaxed_in": "r²SCAN+rVV10", "starting_structure": "a calculated one from the Alexandria database"}, "values": {"plasma_frequency_eV": 3.0, "rms_fermi_velocity_1e5_m_per_s": 7.03, "resistivity_times_mean_free_path_1e-16_ohm_m2": 42.8, "lowest_plasma_frequency_eV": 2.42, "highest_plasma_frequency_eV": 3.25, "resistivity_times_mean_free_path_along_best_axis_1e-16_ohm_m2": 37.5, "resistivity_times_mean_free_path_along_worst_axis_1e-16_ohm_m2": 59.3}, "ground_state": {"method": "r²SCAN+rVV10", "program": "dft", "energy_above_hull_meV_per_atom": 13, "magnetic_order": "none"}, "notes_on_the_results": {"notes": ["The plasma frequency is 3.25 eV in the ab plane and 2.42 along c, with a root mean square of 3.00. On their own k-mesh, these sums have 0.21 states per eV and atom at the Fermi level.", "The resistivity times λ is 37.5 × 10⁻¹⁶ Ω m² in the ab plane and 59.3 along c, with a harmonic mean of 42.8."]}, "run_times": {"this_property": ["r²SCAN+rVV10 single point with band energies, 22 runs (11 atoms, 169 k-points): from 7 s (bands at 32 k-points) to 2.0 min (bands at 1,846 k-points) on 16 vCPUs (AMD EPYC), summing to 25 min.", "BoltzTraP2, band interpolation and Boltzmann transport, 5 runs (11 atoms): from 3 s (7 bands, 32 irreducible k-points) to 14 s (8 bands, 1,403 irreducible k-points) on 4 vCPUs (AMD EPYC), summing to 34 s.", "BoltzTraP2, band interpolation and Boltzmann transport, 2 runs (11 atoms, 8 bands): 94 s (4,807 irreducible k-points) and 16 min (14,768 irreducible k-points) on 32 vCPUs (AMD EPYC).", "Together these used 16 vCPU-hours."]}}